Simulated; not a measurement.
{"formula": "CdCoPu2O8", "space_group": "Cmmm", "property": "magnetic ground state among collinear orders", "method": {"name": "r²SCAN+U (U = 2.3 eV on Co)", "program": "dft", "known_error": "On oxides and halides with a U in our tests, it told rightly whether a magnet has a net moment or is an antiferromagnet in 158 of 184, missed measured ordered moments by 0.3 μB on average, and gave an order to 10 of 11 that really have none."}, "notes": ["The moments are spins alone, and a site's is that within a sphere whose radius is about 0.4 of its atom's shortest bond.", "A label such as O1 counts that element's sites, in the structure's order.", "The values with spin–orbit coupling rest on a further run, with no atom moved and the spins started along c. All the others leave it out. A small change in an actinide's spin doesn't show that the coupling matters little.", "A partly filled 5f shell has several states in r²SCAN, and a calculation can end in one that is up to 0.1 eV per atom above the lowest, with another gap and another ranking of the magnetic orders.", "The moments on plutonium are the spins alone, without the orbital moment, which opposes the spin and is usually as large or larger. The real moments on plutonium, and their order, may be quite different, or they may vanish.", "r²SCAN puts the filled 5f levels of plutonium too high and the empty ones too low, so the real gap may be much wider than r²SCAN's, as it was by 1.5 to 2 eV in our tests of three dioxides."], "caution": "Some of these results are doubtful; see the notes after them.", "values": {"magnetic_order": "antiferromagnetic", "kind_of_order_is_decided_in_this_method": true, "net_moment_μB_per_formula_unit": 0.0, "site_moments_μB": {"Co": [2.58, -2.58], "Pu": [1.98, -1.98], "O1": [0.07, -0.07], "O2": [0.12, -0.12], "O3": [0.11, -0.11]}, "with_spin_orbit": {"sizes_of_spin_moments_μB": {"Co": 2.58, "Pu": 1.81}}, "without_it_on_the_same_k_points": {"sizes_of_spin_moments_μB": {"Co": 2.58, "Pu": 1.98}}, "list_of_orders": [{"order": "the ground state's order (spins opposed in none of the Pu–Pu pairs at 3.41 Å, none at 3.55 Å, none of the Co–Pu pairs at 3.72 Å, all at 3.79 Å and all of the Co–Co pairs at 4.71 Å)", "energy_meV_per_magnetic_atom": -4.4}, {"order": "parallel spins", "energy_meV_per_magnetic_atom": 0}, {"order": "spins opposed in none of the Pu–Pu pairs at 3.41 Å, none at 3.55 Å, half of the Co–Pu pairs at 3.72 Å, half at 3.79 Å and none of the Co–Co pairs at 4.71 Å", "energy_meV_per_magnetic_atom": 12.3}, {"order": "Co opposed to Pu (spins opposed in none of the Pu–Pu pairs at 3.41 Å, none at 3.55 Å, all of the Co–Pu pairs at 3.72 Å, all at 3.79 Å and none of the Co–Co pairs at 4.71 Å)", "energy_meV_per_magnetic_atom": 28}, {"order": "spins opposed in all of the Pu–Pu pairs at 3.41 Å, none at 3.55 Å, half of the Co–Pu pairs at 3.72 Å, half at 3.79 Å and none of the Co–Co pairs at 4.71 Å", "energy_meV_per_magnetic_atom": 38}]}, "structure": {"cell": {"a": 6.615, "b": 6.766, "c": 6.971}, "sites": [["Cd", "2a", 0, 0, 0], ["Co", "2d", 0, 0, 0.5], ["Pu", "4l", 0, 0.5, 0.2551], ["O", "4i", 0, 0.3161, 0], ["O", "4j", 0, 0.3016, 0.5], ["O", "8o", 0.2122, 0, 0.2659]], "relaxed_in": "r²SCAN+U (U = 2.3 eV on Co)", "starting_structure": "a calculated one from the Alexandria database"}, "ground_state": {"method": "r²SCAN+U", "program": "dft", "energy_above_hull_meV_per_atom": 46}, "notes_on_the_results": {"notes": ["By their coarse meshes of k-points, the list's energies can be several meV off.", "Spins are parallel out to 3.72 Å, and opposed in all of the Co–Pu pairs at 3.79 Å and in all of the Co–Co pairs at 4.73 Å. The spins form alternating (010) layers, 3.4 Å apart.", "This is the lowest state found from 18 collinear starts. The list's distances and energies, per Co or Pu atom, are from rougher runs with fewer k-points, on the structure relaxed from parallel spins. With the two compared states relaxed and with the full k-points, this state lies 4.8 meV per Co or Pu atom below parallel spins. The list leaves out further states, from +13.0 up.", "In its magnetic order, a distortion strains the crystal by up to 0.7% and shifts atoms by up to 0.06 Å, which is averaged out in the structure that is given.", "The electrons with a U may settle in several states, and this is the lowest that a search found in this cell. A run that starts from free atoms' orbitals, with high parallel spins, ends instead in another insulating state. That lies 4 meV per atom above the lowest state that a search of the orbitals finds, with both on a starting guess that a learned potential had relaxed and DFT hadn't."]}}